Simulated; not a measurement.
{"formula": "Pt2AgIn4", "space_group": "R-3m", "property": "orbital make-up of the electronic states", "method": {"name": "r²SCAN, with Löwdin's projections of the states", "program": "our DFT code", "known_error": "In our tests on 61 crystals, our DFT code and VASP agreed within 0.05 eV on a centre and 1 point on a share nine times in ten, but another choice of orbitals often changes a share by 10 to 60% of itself, and typically moves a centre by 0.1 eV, or by 0.3 for an early metal's d and 0.7 for a metal's p."}, "notes": ["Our DFT code projects the states on free atoms' orbitals, made orthogonal by Löwdin's method, and our own script averages over energy, so counts and shares are approximate.", "A shell's centre is the mean energy of the middle 80% of its filled states, over all its element's atoms, and its marks are the means around their 10% and 90% points. Its count includes its share of the bonds, so a formally empty shell has one too.", "Energies are from the Fermi level, and states are counted down to −12 eV, or −17 for In 5s and In 5p. A shell may have gaps between its marks, so its centre is a mean and needn't be a level. Weight in a distant band can pull a mark far out, and the centre too.", "Densities of states are of both spins, and are converged to about 5%, except beside narrow peaks and in dips. Those at the Fermi level are averaged over about 0.1 eV, so beside a steep edge they take in its tail.", "The rest of the states lies in shells that aren't named, such as most elements' outer s, or in no orbital, as between the atoms. Most metals' empty p shells aren't projected on, so their neighbours' counts and shares take in part of that weight.", "These states are calculated without spin–orbit coupling, which would split In 5p and Pt 5d."], "values": {"filled_shells": {"Pt 5d": {"electrons_per_atom": 9.1, "centre_eV": -3.38, "lower_mark_eV": -5.1, "upper_mark_eV": -2.2}, "Ag 4d": {"electrons_per_atom": 9.8, "centre_eV": -4.86, "lower_mark_eV": -5.7, "upper_mark_eV": -3.5}, "In 5s": {"electrons_per_atom": 1.2, "centre_eV": -5.49, "lower_mark_eV": -8.4, "upper_mark_eV": -1.2}, "In 5p": {"electrons_per_atom": 1.9, "centre_eV": -3.41, "lower_mark_eV": -7.3, "upper_mark_eV": -0.4}}, "states_at_the_fermi_level_per_eV_per_atom": 0.38, "mean_states_per_eV_per_atom_in_ranges_from_the_fermi_level": {"−1.5 to 0 eV": 0.39, "−0.3 to 0 eV": 0.43, "0 to 0.3 eV": 0.39, "0 to 1.5 eV": 0.34}, "shares_at_the_fermi_level_percent": {"In 5p": 61, "Pt 5d": 16, "In 5s": 13, "Ag 4d": 2, "the rest": 8}, "states_at_the_fermi_level_per_eV_per_atom_of_its_element": {"Pt 5d": 0.21, "Ag 4d": 0.046, "In 5s": 0.085, "In 5p": 0.41}}, "structure": {"cell": {"a": 4.354, "c": 28.231}, "sites": [["Pt", "6c", 0, 0, 0.098], ["Ag", "3a", 0, 0, 0], ["In", "6c", 0, 0, 0.1979], ["In", "6c", 0, 0, 0.3901]], "relaxed_in": "r²SCAN", "starting_structure": "a calculated one from the Alexandria database"}, "ground_state": {"method": "r²SCAN", "program": "our DFT code", "energy_above_hull_meV_per_atom": 91, "magnetic_order": "none"}, "notes_on_the_results": {"notes": ["Within 1.5 eV of the Fermi level the density of states, per eV and atom and averaged over about 0.1 eV, is highest (0.47) at −0.30 eV. Within 1.5 eV of the Fermi level it is lowest (0.29) at the lower end of that range."]}, "run_times": {"this_property": ["Our DFT code, r²SCAN single point with density of states (7 atoms, 10×10×10 k-mesh, 18×18×18 k-mesh for the density of states): 26 s on 16 vCPUs (AMD EPYC)."]}}